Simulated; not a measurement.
{"formula": "Cs4PaU3O12", "space_group": "Im-3m", "property": "electric field gradients and quadrupole couplings", "method": {"name": "r²SCAN+U (U = 1 eV on uranium)", "program": "dft", "known_error": "In our tests on 74 crystals, none a known magnet or with a U, 83 quadrupole couplings lay typically 10% from the measured ones, but small ones can be far off, and in four salts with nearly degenerate d orbitals Fe's Mössbauer splittings were mostly 1.6 to 3 times too large."}, "notes": ["The gradients are for atoms at rest. Vzz is the tensor's principal value of largest size. A coupling is the size of eQVzz/h, for the isotope's tabulated quadrupole moment Q (Stone, IAEA, INDC(NDS)-0833, 2021). A site's number counts its element's sites in the structure's order.", "Spin–orbit coupling is left out, which can move the gradients at and beside Pa and U. In our tests it moved some heavy elements' by next to nothing, and Bi's in Bi₂Se₃ by over half.", "The gradients are those of the magnetic state, whose order, uneven filling of the orbitals or slight distortion can give a site a gradient or an asymmetry that the structure's symmetry forbids. Where it makes a site's atoms differ, the largest is given. An NQR line leaves out the hyperfine field of that order, which would split it.", "The remaining notes are on the crystal's structure and ground state.", "Few compounds of Pa have been made, so a missing competing phase is likelier than usual.", "The ground state's moments on uranium are the spins alone, without the orbital moments that spin–orbit coupling brings. The real moments on uranium, and their order, may be quite different, or they may vanish.", "In our tests on UO₂, CeO₂ and CeF₃, the gap in r²SCAN+U was about 1 to 3 eV too narrow (against the measured gaps in Chen and Kaltsoyannis, J. Phys. Chem. C 126, 11426, 2022; Lukens et al., Chemical Science, 2023; and Itoh et al., Journal of Luminescence, 2009).", "With spin–orbit coupling a gap in r²SCAN+U is usually too narrow, so it needn't be nearer the real one than the gap without.", "r²SCAN+U can choose the wrong magnetic order, or give one to a crystal that really has none."], "caution": "The crystal's structure or ground state is in some doubt; see the notes after the results.", "values": {"sites": {"Cs": {"Vzz_1e21_V_per_m2": 1.32, "asymmetry": 0.0, "isotope": "133Cs", "quadrupole_coupling_size_MHz": 0.11, "highest_NQR_line_MHz": 0.024}, "Pa": {"Vzz_1e21_V_per_m2": 0.0}, "U": {"Vzz_1e21_V_per_m2": null}, "O1": {"Vzz_1e21_V_per_m2": 2.58, "asymmetry": 0.0, "Vzz_axis": "along ⟨100⟩ (towards a neighbouring U)", "isotope": "17O", "quadrupole_coupling_size_MHz": 1.6, "highest_NQR_line_MHz": 0.479}, "O2": {"Vzz_1e21_V_per_m2": 1.87, "asymmetry": 0.0, "Vzz_axis": "along ⟨100⟩ (along its bonds to Pa and U)", "isotope": "17O", "quadrupole_coupling_size_MHz": 1.16, "highest_NQR_line_MHz": 0.348}}}, "structure": {"cell": {"a": 8.8}, "sites": [["Cs", "8c", 0.25, 0.25, 0.25], ["Pa", "2a", 0, 0, 0], ["U", "6b", 0, 0.5, 0.5], ["O", "12d", 0.25, 0, 0.5], ["O", "12e", 0.2513, 0, 0]], "relaxed_in": "r²SCAN+U (U = 1 eV on uranium)", "starting_structure": "a calculated one from the Alexandria database"}, "ground_state": {"method": "r²SCAN+U", "program": "dft", "energy_above_hull_meV_per_atom": 1, "magnetic_order": "antiferromagnetic"}, "notes_on_the_results": {"notes": ["In 10²¹ V/m², Vzz comes out as −3.36 (asymmetry 0.00) at U. That isn't given as a value, since the f shell may be partly filled, and this calculation can't be relied on for which of its orbitals are filled.", "By Löwdin's projections, O1's p orbital along the axis of Vzz holds 1.51 electrons, and the two across it 1.62 each on average; O2's p orbital along the axis of Vzz holds 1.52 electrons, and the two across it 1.62 each on average. These counts move charge from anions to cations, so they compare only between sites with like neighbours, and to about 0.03 electron. In our tests an imbalance of under 0.2 electron followed the gradient poorly.", "The remaining notes are on the crystal's structure and ground state.", "The electrons with a U may settle in several states, and this is the lowest that a search found in this cell.", "The ground state's band edges weren't searched for again with spin–orbit coupling, so its gap with that may be too wide."]}, "run_times": {"this_property": ["r²SCAN+U single point with electric field gradients (40 atoms, 54 k-points, spin-polarised): 60 s on 16 vCPUs (Intel Xeon).", "r²SCAN+U single point (40 atoms, 54 k-points, spin-polarised): 23 s on 16 vCPUs (AMD EPYC).", "Together these used 22 vCPU-minutes."]}}